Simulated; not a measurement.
{"formula": "KCuTiSe3", "space_group": "P2_1/m", "property": "electric field gradients and quadrupole couplings", "method": {"name": "r²SCAN", "program": "dft", "known_error": "In our tests on 74 crystals, 83 quadrupole couplings of various elements lay typically 10% from the measured ones, and within 25% four times in five, though small ones can be far off."}, "notes": ["The gradients are for atoms at rest. Vzz is the tensor's principal value of largest size. A coupling is the size of eQVzz/h, for the isotope's tabulated quadrupole moment Q (Stone, IAEA, INDC(NDS)-0833, 2021). A site's number counts its element's sites in the structure's order.", "The remaining notes are on the crystal's structure and ground state.", "r²SCAN puts Cu's and Ag's filled d levels too high, so such a compound's gap is typically 0.6 to 1.1 eV too narrow, and can close."], "caution": "Some of these results are doubtful; see the notes after them.", "structure": {"cell": {"a": 8.529, "b": 3.775, "c": 9.456, "beta": 112.44}, "sites": [["K", "2e", 0.2319, 0.25, 0.2593], ["Cu", "2e", 0.0807, 0.25, 0.6006], ["Ti", "2e", 0.6903, 0.25, 0.1653], ["Se", "2e", 0.116, 0.25, 0.8629], ["Se", "2e", 0.5322, 0.25, 0.8623], ["Se", "2e", 0.7659, 0.25, 0.4478]], "relaxed_in": "r²SCAN", "starting_structure": "a calculated one from the Alexandria database"}, "values": {"sites": {"K": {"Vzz_1e21_V_per_m2": -1.21, "asymmetry": 0.18, "isotope": "39K", "quadrupole_coupling_size_MHz": 1.77, "highest_NQR_line_MHz": 0.889}, "Cu": {"Vzz_1e21_V_per_m2": 1.45, "asymmetry": 0.24, "Vzz_axis": "at 16° to its shortest bond (to Se)", "isotope": "63Cu", "quadrupole_coupling_size_MHz": 7.74, "highest_NQR_line_MHz": 3.91}, "Ti": {"Vzz_1e21_V_per_m2": -2.54, "asymmetry": 0.22, "isotope": "49Ti", "quadrupole_coupling_size_MHz": 15.2, "highest_NQR_line_MHz": 3.24}, "Se1": {"Vzz_1e21_V_per_m2": 6.31, "asymmetry": 0.82}, "Se2": {"Vzz_1e21_V_per_m2": -4.88, "asymmetry": 0.49}, "Se3": {"Vzz_1e21_V_per_m2": -9.62, "asymmetry": 0.87}}}, "ground_state": {"method": "r²SCAN", "program": "dft", "energy_above_hull_meV_per_atom": 6, "magnetic_order": "none"}, "notes_on_the_results": {"notes": ["By Löwdin's projections, Cu's d orbitals hold 9.75 electrons, and dxy + dx²−y² − (dxz + dyz)/2 − dz² is +0.04, with z along the axis of Vzz. These counts move charge from anions to cations, so they compare only between sites with like neighbours, and to about 0.03 electron. A positive imbalance makes Vzz more positive, but uneven p orbitals, which aren't counted, often outweigh it.", "Where the asymmetry is near 1, Vzz's sign and axis say little."]}, "run_times": {"this_property": ["r²SCAN single point with electric field gradients (12 atoms, 144 k-points): 35 s on 4 vCPUs (Intel Xeon).", "r²SCAN single point (12 atoms, 144 k-points): 1.8 min on 4 vCPUs (Intel Xeon).", "Together these used 9.3 vCPU-minutes."]}}